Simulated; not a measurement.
{"formula": "CdSiAs0.75P1.25", "space_group": "I-42d", "property": "random alloy", "of": {"alloy": "CdSi(As1-xPx)2", "x": 0.625}, "method": {"name": "r²SCAN on a special quasirandom cell of 112 atoms, at 0 K and without the entropy of mixing; the gap is HSE06's without spin–orbit coupling, self-consistent on one k-point, plus what a dense mesh adds in the end members, and with degenerate band edges averaged", "program": "The DFT code, and icet 4.0 for the arrangement", "known_error": "In our tests on 14 alloys of tetrahedral semiconductors, the gap (with spin–orbit coupling, where that was calculated) was on average 0.2 eV narrower than the measured one (mostly at low temperature); outside the nitrides the bowing was on average 0.1 eV off, and usually too small; and six alloys' interaction parameters lay on average 0.03 eV from those fitted to phase diagrams, usually above."}, "notes": ["The distances are means over each shared site's 4 nearest atoms."], "values": {"band_gap_eV": 1.85, "band_gap_with_spin_orbit_eV": 1.83, "gap_type": "direct", "valence_top_at": "Γ", "conduction_bottom_at": "Γ", "bowing_at_this_x_eV": 0.3, "end_members_gaps_in_this_structure_eV": {"CdSiAs2": 1.43, "CdSiP2": 2.01}, "mixing_energy_meV_per_atom": 5.1, "interaction_parameter_eV_per_shared_site": 0.044, "formation_energy_eV_per_atom": -0.253, "density_g_per_cm3": 4.4, "volume_Å3_per_atom": 22.21, "volume_above_vegards_law_percent": -0.1, "mean_nearest_neighbour_distances_Å": {"Cd–As": 2.64, "Cd–P": 2.58, "Si–As": 2.35, "Si–P": 2.26}}, "structure": {"cell": {"a": 5.777, "c": 10.647}, "sites": [["Cd", "4a", 0, 0, 0], ["Si", "4b", 0, 0, 0.5], [{"As": 0.375, "P": 0.625}, "8d", 0.294, 0.25, 0.125]], "relaxed_in": "r²SCAN", "starting_structure": "one between the relaxed CdSiAs2 and CdSiP2, both begun in the structure of CdSiAs2, which is a calculated one from the Materials Project"}, "ground_state": {"method": "r²SCAN", "program": "dft", "energy_above_hull_meV_per_atom": 5}, "notes_on_the_results": {"notes": ["The gap with spin–orbit coupling is HSE06's, less the 0.02 eV that the coupling takes from r²SCAN's gap in this cell.", "Two conduction states at Γ cross in this series. One is zinc blende's s-like state, which is the lower of the two in CdSiAs2. The cations' order folds the other to Γ from zinc blende's zone boundary, and it's the lower in CdSiP2, whose least gap needn't be at Γ. This cell's edge is the folded one, by an unfolding of its semilocal levels onto zinc blende, with the shift that HSE06 gives them in the end members. So its gap at Γ is direct only by folding, and probably absorbs light weakly. The bowing is taken between the end members' HSE06 gaps to that same state, which are 1.77 eV in CdSiAs2 and 2.01 in CdSiP2.", "The structure is the supercell's average, in CdSiAs2's symmetry, and the atoms lie up to 0.14 Å from its sites. A learned potential took the relaxation's first steps, and DFT finished it.", "The formation energy is relative to hcp Cd, diamond Si, black P (measured enthalpies usually start from red P or else from white P, which lies higher) and black As (not its usual form)."]}, "run_times": {"this_property": ["r²SCAN single point, 2 runs (8 atoms): 17 s (200 k-points) and 18 s (75 k-points, spin-polarised) on 4 vCPUs (Intel Xeon).", "r²SCAN relaxation (8 atoms, 75 k-points, 5 steps): 21 s on 4 vCPUs (Intel Xeon).", "r²SCAN single point with band energies, 2 runs (8 atoms, 75 k-points): 10 s (bands at 14 k-points) and 20 s (bands at 49 k-points) on 4 vCPUs (Intel Xeon).", "The learned potential PET-MAD, first guess at the structure, which DFT may not use (8 atoms): 14 s on 4 vCPUs (Intel Xeon).", "r²SCAN single point, 4 runs (8 atoms): from 8 s (245 k-points) to 20 s (112 k-points) on 4 vCPUs (AMD EPYC), summing to 53 s.", "r²SCAN relaxation (8 atoms, 75 k-points, 4 steps): 9 s on 4 vCPUs (AMD EPYC).", "r²SCAN relaxation (112 atoms, 2×2×2 k-mesh, 5 steps): 2.4 min on 16 vCPUs (AMD EPYC).", "r²SCAN single point with band energies, 4 runs (8 atoms): from 7 s (14 k-points, bands at 4 k-points) to 11 s (75 k-points, bands at 11 k-points) on 4 vCPUs (AMD EPYC), summing to 36 s.", "r²SCAN single point with band energies (112 atoms, 1 k-point, bands at 1 k-point): 27 s on 16 vCPUs (AMD EPYC).", "The learned potential PET-MAD, relaxations of the shaken end members, with the choice of their supercell (112 atoms): 50 s on 4 vCPUs (AMD EPYC).", "HSE06 single point with band energies, 4 runs (8 atoms, bands at 4 k-points): from 15 s to 30 s (both of those: 75 k-points) on 16 vCPUs (AMD EPYC), summing to 81 s.", "icet and the learned potential PET-MAD, search for a special quasirandom structure, and its relaxation to start DFT from (112 atoms): 61 s on 4 vCPUs (AMD EPYC).", "r²SCAN+SOC single point with band energies, 2 runs (8 atoms, 14 k-points, bands at 4 k-points): 16 to 22 s each on 4 vCPUs (AMD EPYC).", "r²SCAN+SOC single point with band energies (112 atoms, 1 k-point, bands at 1 k-point): 2.0 min on 16 vCPUs (AMD EPYC).", "HSE06 single point with unfolded bands (112 atoms, 1 k-point, bands at 1 k-point): 18 min on 32 vCPUs (AMD EPYC).", "HSE06 single point with unfolded bands, 2 runs (8 atoms, 14 k-points, bands at 2 k-points): 67 s to 1.9 min each on 16 vCPUs (Intel Xeon).", "r²SCAN single point with unfolded bands, 3 runs (bands at 2 k-points): from 3 s (8 atoms, 14 k-points) to 3.6 min (112 atoms, 1 k-point) on 16 vCPUs (Intel Xeon), summing to 3.8 min.", "Together these used 14 vCPU-hours.", "Its runs, timed or not, include those on its pure end members."]}}